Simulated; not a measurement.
{"formula": "MoCoB", "space_group": "Pnma", "property": "orbital make-up of the electronic states", "method": {"name": "r²SCAN, with Löwdin's projections of the states", "program": "our DFT code", "known_error": "In our tests on 61 crystals, our DFT code and VASP agreed within 0.05 eV on a centre and 1 point on a share nine times in ten, but another choice of orbitals often changes a share by 10 to 60% of itself, and typically moves a centre by 0.1 eV, or by 0.3 for an early metal's d and 0.7 for a metal's p."}, "notes": ["Our DFT code projects the states on free atoms' orbitals, made orthogonal by Löwdin's method, and our own script averages over energy, so counts and shares are approximate.", "A shell's centre is the mean energy of the middle 80% of its filled states, over all its element's atoms, and its marks are the means around their 10% and 90% points. Its count includes its share of the bonds, so a formally empty shell has one too.", "Energies are from the Fermi level, and states are counted down to −12 eV, or −17 for Mo 4d and B 2p. A shell may have gaps between its marks, so its centre is a mean and needn't be a level. Weight in a distant band can pull a mark far out, and the centre too.", "Densities of states are of both spins, and are converged to about 5%, except beside narrow peaks and in dips. Those at the Fermi level are averaged over about 0.1 eV, so beside a steep edge they take in its tail.", "The rest of the states lies in shells that aren't named, such as most elements' outer s, or in no orbital, as between the atoms. Most metals' empty p shells aren't projected on, so their neighbours' counts and shares take in part of that weight.", "The remaining notes are on the crystal's structure and ground state.", "r²SCAN puts the magnetic metals Cr, Fe and Co too low in energy beside many of their compounds, so one that has been made can seem unstable, most of all where that element is among its competing phases."], "structure": {"cell": {"a": 5.708, "b": 3.223, "c": 6.565}, "sites": [["Mo", "4c", 0.027, 0.25, 0.174], ["Co", "4c", 0.143, 0.25, 0.5577], ["B", "4c", 0.2732, 0.25, 0.8755]], "relaxed_in": "r²SCAN", "starting_structure": "a measured one from the Crystallography Open Database"}, "values": {"filled_shells": {"Mo 4d": {"electrons_per_atom": 5.1, "centre_eV": -3.45, "lower_mark_eV": -7.1, "upper_mark_eV": -0.8}, "Co 3d": {"electrons_per_atom": 7.8, "centre_eV": -2.35, "lower_mark_eV": -4.8, "upper_mark_eV": -0.6}, "B 2p": {"electrons_per_atom": 2.6, "centre_eV": -4.28, "lower_mark_eV": -6.5, "upper_mark_eV": -1.7}}, "states_at_the_fermi_level_per_eV_per_atom": 0.26, "mean_states_per_eV_per_atom_in_ranges_from_the_fermi_level": {"−1.5 to 0 eV": 0.9, "−0.3 to 0 eV": 0.45, "0 to 0.3 eV": 0.41, "0 to 1.5 eV": 0.6}, "shares_at_the_fermi_level_percent": {"Co 3d": 53, "Mo 4d": 37, "B 2p": 6, "the rest": 3}, "states_at_the_fermi_level_per_eV_per_atom_of_its_element": {"Mo 4d": 0.3, "Co 3d": 0.42, "B 2p": 0.049}}, "ground_state": {"method": "r²SCAN", "program": "our DFT code", "energy_above_hull_meV_per_atom": 5, "magnetic_order": "none"}, "notes_on_the_results": {"notes": ["Within 1.5 eV of the Fermi level the density of states, per eV and atom and averaged over about 0.1 eV, is highest (1.41) at −1.15 eV. It stays above half of that from −1.38 to −0.38 eV. Within 1.5 eV of the Fermi level it is lowest (0.26) at the Fermi level."]}, "run_times": {"this_property": ["Our DFT code, r²SCAN single point with density of states (12 atoms, 396 k-points, 2,400-point k-mesh for the density of states): 23 s on 16 vCPUs (AMD EPYC)."]}}